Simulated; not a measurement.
{"formula": "Ag2SnSe2S", "space_group": "Cmc2_1", "property": "point defect", "of": {"defect": "Al on Sn's site"}, "method": {"name": "HSE06 supercell at one k-point, with the atoms held where r²SCAN+rVV10 left them after a search in PBEsol, and corrected for its size", "program": "VASP 6.6.1, with our DFT code for the band gap and the permittivities, and pydefect 0.10.1 for the correction", "known_error": "Only two deep acceptors' levels were checked, which were 0.06 and 0.13 eV deeper than measured."}, "notes": ["Charges from +1 to −1 were calculated, in a supercell of 48 atoms whose images lie 10.0 Å apart. There, at one mean-value k-point, away from Γ, VASP relaxed eight defect structures with PBEsol, and then, with r²SCAN+rVV10, the best at each charge that the defect held. A relaxation stops, often at its first step in the second functional, once it is predicted to gain under 4 meV more in the first or 8 meV in the second, and that gain is counted. One that runs out of steps may have up to 50 meV left. The size correction (after Kumagai and Oba) uses a static permittivity of 10.4 to 13.2 by axis, from our DFT code's perturbation theory with r²SCAN. That functional gives this crystal a direct gap of only 0.35 eV, so the permittivity is a rough one, from a coarse k-mesh that avoids the points of high symmetry.", "Only the nearest neighbours are listed, so longer bonds may be left out.", "The remaining notes are on the crystal's structure and ground state.", "r²SCAN+rVV10 puts Cu's and Ag's filled d levels too high, so such a compound's gap is typically 0.6 to 1.1 eV too narrow, and can close."], "caution": "Some of these results are doubtful; see the notes after them.", "values": {"host_band_gap_eV": 0.81, "stable_charges": [0, -1], "transition_levels": [{"charges": "0/-1", "above_valence_band_eV": null, "below_conduction_band_eV": null}]}, "structure": {"cell": {"a": 12.493, "b": 7.324, "c": 6.826}, "sites": [["Ag", "8b", 0.1465, 0.1598, 0], ["Sn", "4a", 0, 0.3315, 0.4779], ["Se", "8b", 0.1699, 0.178, 0.3801], ["S", "4a", 0, 0.3517, 0.8466]], "relaxed_in": "r²SCAN+rVV10", "starting_structure": "a calculated one from the Alexandria database"}, "ground_state": {"method": "r²SCAN+rVV10", "program": "our DFT code", "energy_above_hull_meV_per_atom": 39, "magnetic_order": "none"}, "notes_on_the_results": {"notes": ["VASP then ran HSE06 on two of the defect's structures and on the perfect cell, with the atoms held. Those are the states that were stable in r²SCAN or might become so, and the hybrid hasn't tested any other charge. The valence-band top is the perfect cell's highest level, moved by r²SCAN's step from its k-point to the true top, and the gap of 0.8 eV is HSE06's by our DFT code. These values leave out spin–orbit coupling, which hardly changes the ground state's gap.", "A carrier is widely spread in the hybrid. In so small a cell its exchange with itself and the size correction then make its level too deep, so that isn't settled. In our tests such acceptors came out 0.15 to 0.35 eV deeper than measured.", "As the Fermi level rises through the gap, the defect's charge goes from 0 to −1. (0/−1) isn't settled, and came out 0.11 eV above the valence-band top and 0.71 eV below the conduction-band bottom. No positive state was found to be stable in the gap.", "Counting from the valence-band top, the study from r²SCAN+rVV10's energies, in the same gap, has (0/−1) shallow, about 0.19 eV from the valence-band top by a hydrogen-like model.", "At a charge of −1, it has 2 S at 2.30 to 2.35 Å and 2 Se at 2.33 Å, where Sn had 2 Se at 2.49 Å and 2 S at 2.49 to 2.52 Å. At a charge of 0, with one unpaired electron, it has 2 S at 2.30 to 2.34 Å and 2 Se at 2.35 Å, where Sn had 2 Se at 2.49 Å and 2 S at 2.49 to 2.52 Å.", "At a charge of 0 a carrier has a wide orbital, which in so small a cell gains up to 0.10 eV too much by exchange with itself, so it may be bound that much less."]}, "run_times": {"this_property": ["Our DFT code, r²SCAN single point, 2 runs (12 atoms): 26 s (36 k-points) and 39 s (120 k-points) on 4 vCPUs (Intel Xeon).", "Our DFT code, r²SCAN single point with band energies (12 atoms, 72 k-points, bands at 84 k-points): 13 s on 16 vCPUs (AMD EPYC).", "Our DFT code, r²SCAN single point with band energies, 2 runs (12 atoms): 22 s (64 k-points, bands at 4 k-points) and 36 s (72 k-points, bands at 8 k-points) on 4 vCPUs.", "Our DFT code, HSE06 single point with band energies, 2 runs (12 atoms, 60 k-points): 3.0 min (bands at 1 k-point) and 5.2 min (bands at 5 k-points) on 16 vCPUs (AMD EPYC).", "Our DFT code, HSE06 single point (12 atoms, 60 k-points): 1.9 min on 16 vCPUs (AMD EPYC).", "Our DFT code, r²SCAN DFPT permittivity and Born charges with their ground state (12 atoms, 36 k-points): 4.1 min on 16 vCPUs (AMD EPYC).", "Our DFT code, r²SCAN DFPT Γ-point phonons with their ground state (12 atoms, 36 k-points): 16 min on 16 vCPUs (AMD EPYC).", "pydefect, finite-size charge corrections, 10 runs: 2 to 3 s each on 4 vCPUs (Intel Xeon), summing to 22 s.", "Its runs, timed or not, include those on the perfect crystal, and the semilocal search for the defect's structures."]}}